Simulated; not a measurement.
{"formula": "Sc6CoGa5", "space_group": "Cmmm", "property": "plasma frequency and Fermi velocity", "method": {"name": "r²SCAN", "program": "The DFT code and BoltzTraP2 26.3.1", "known_error": "In our tests on 28 metals, its plasma frequencies missed the measured ones by 13% in the median and were mostly too high, most of all in the magnets Fe and FeSn, at 1.7 and 2.6 times the measured."}, "notes": ["BoltzTraP2 interpolated the bands from 7476 irreducible k-points. The sums over the Fermi surface are at 300 K, without spin–orbit coupling. The plasma frequency is Drude's, unscreened. All electrons are taken to have one mean free path λ, which isn't calculated. Correlations that make electrons heavier are left out.", "These are the figures of the magnetic order that is given, and can change much with that order.", "The remaining notes are on the crystal's structure and ground state.", "r²SCAN puts the magnetic metals Cr, Fe and Co too low in energy beside many of their compounds, so one that has been made can seem unstable, most of all where that element is among its competing phases.", "r²SCAN can give a metal moments that are too large, or that the real one lacks, and can choose the wrong order."], "caution": "The crystal's structure or ground state is in some doubt; see the notes after the results.", "structure": {"cell": {"a": 4.683, "b": 14.07, "c": 6.636}, "sites": [["Sc", "4k", 0, 0, 0.2473], ["Sc", "8n", 0, 0.3356, 0.2448], ["Co", "2b", 0.5, 0, 0], ["Ga", "2c", 0.5, 0, 0.5], ["Ga", "4i", 0, 0.1611, 0], ["Ga", "4j", 0, 0.1684, 0.5]], "relaxed_in": "r²SCAN", "starting_structure": "a calculated one from the Alexandria database"}, "values": {"plasma_frequency_eV": 2.67, "rms_fermi_velocity_1e5_m_per_s": 3.26, "resistivity_times_mean_free_path_1e-16_ohm_m2": 25.3, "lowest_plasma_frequency_eV": 2.47, "highest_plasma_frequency_eV": 2.8, "resistivity_times_mean_free_path_along_best_axis_1e-16_ohm_m2": 23.7, "resistivity_times_mean_free_path_along_worst_axis_1e-16_ohm_m2": 28.8, "spin_polarisation_of_current_percent": 20}, "ground_state": {"method": "r²SCAN", "program": "dft", "energy_above_hull_meV_per_atom": 19, "magnetic_order": "ferromagnetic", "kind_of_order_is_decided_in_this_method": false}, "notes_on_the_results": {"notes": ["The plasma frequency is 2.80 eV along c, 2.71 along a and 2.47 along b, with a root mean square of 2.67.", "The resistivity times λ is 23.7 × 10⁻¹⁶ Ω m² along c, 24.1 along a and 28.8 along b, with a harmonic mean of 25.3.", "The mean plasma frequency is 2.06 eV for the majority spin and 1.69 eV for the minority spin, which add in squares. In these sums the two spins have 0.28 and 0.18 states per eV and atom, with root-mean-square velocities of 3.23 and 3.32 × 10⁵ m/s. With one relaxation time, the current's spin polarisation is 20%, in favour of the majority spin.", "The remaining notes are on the crystal's structure and ground state.", "The magnetic order is undecided, since the lowest states are too close to rank with confidence."]}, "run_times": {"this_property": ["r²SCAN single point with band energies, 23 runs (12 atoms, 480 k-points, spin-polarised): from 28 s (bands at 70 k-points) to 79 s (bands at 831 k-points) on 16 vCPUs (AMD EPYC), summing to 22 min.", "BoltzTraP2, band interpolation and Boltzmann transport, 5 runs (12 atoms): from 5 s (12 bands, 70 irreducible k-points) to 66 s (13 bands, 2,800 irreducible k-points) on 4 vCPUs (AMD EPYC), summing to 1.7 min.", "BoltzTraP2, band interpolation and Boltzmann transport (12 atoms, 13 bands, 7,476 irreducible k-points): 2.9 min on 32 vCPUs (Intel Xeon).", "Together these used 7.6 vCPU-hours."]}}